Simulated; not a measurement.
{"material": "amorphous SiO₂/largely crystalline HfO₂ with an oxide layer of 75% Pa and 25% Nb", "family": "dipole layers between amorphous silica and largely crystalline hafnia", "design": {"dopant": "Nb", "codopant": "Pa", "share": 75}, "added_cations_1e14_per_cm2": {"Nb": 1.81, "Pa": 5.44}, "method": "Learned potentials made this structure. NEP89 quenched the two films, and PET-MAD relaxed them, and then, with every mass set to 25 u, melted the middle of the stack at 5000 K, held it at 3200 K for 4.5 ps, cooled it to 1400 K in 9 ps and then to 100 K, and relaxed it. r²SCAN at 500 eV (PAW, Γ point, dipole correction) then relaxed it for up to 12 steps, towards 0.12 eV/Å. Atoms tagged 0 stayed where the potentials put them, and those tagged 2 moved as one body. The undoped stacks' and crystalline oxides' values were calculated beforehand in the DFT code, with the same PAW files. A threshold shift is the vacuum step of a blank, which is the same stack with a layer of HfO₂, less this stack's.", "check_against_measurements": "This method missed its check: for six elements, differences between mean shifts were 0.32 V off, where 0.25 was allowed and predicting no change gives 0.44. That supports a large change's direction, and not its size. The other quantities are unchecked. No measured shift was compared for Nb. No measured shift was compared for Pa.", "limits": "There is no silicon channel, gate metal or fixed charge, and the layer was put at the interface by hand. The potentials have no explicit long-range electrostatics. PET-MAD's energies favour large dipoles more than r²SCAN's do, so it probably exaggerates differences between layers. The slab's free faces can set its gap. The melt's height is fixed by an assumed volume for each oxide, which the added thickness mostly repeats.", "note": "This is one small glass. Its step scatters from glass to glass by 0.6 to 1.2 V, depending on the layer, so only the mean of many is a prediction. A state's shares are as the DFT code divides it among the atoms, and another division would give other shares.", "zero_of_the_shifts": "The blank only adds HfO₂ to HfO₂, which should shift nothing, yet its vacuum step lies 0.26 ± 0.05 V from that of the stack with no layer, for an unknown cause. So the zero of these shifts is unsure by about that much, and those from the blank were mostly more negative than the measured ones. This layer's mean shift is negative from the blank and positive from the stack with no layer, so the calculation doesn't show which way it moves a threshold.", "threshold_shift_of_all_cells_V": {"mean": -0.155, "standard_error": 0.06, "cells": 128, "mean_from_the_stack_with_no_layer": 0.11}, "r2SCAN": {"vacuum_step_hafnia_less_silica_eV": 0.496, "slab_gap_eV": 2.027, "highest_filled_state_shares": {"Si": 0.0, "O": 0.94, "Hf": 0.06, "Nb": 0.0, "Pa": 0.0}, "lowest_empty_state_shares": {"Si": 0.0, "O": 0.11, "Hf": 0.0, "Nb": 0.02, "Pa": 0.87}, "threshold_shift_V": -0.892, "largest_force_left_eV_per_angstrom": 0.06, "dopants": {"Nb": {"effective_coordination_number": 4.76, "oxygen_bond_angstrom": 1.931, "share_of_its_oxygens_on_Si": 0.18, "share_of_its_oxygens_on_Hf": 0.64}, "Pa": {"effective_coordination_number": 5.57, "oxygen_bond_angstrom": 2.178, "share_of_its_oxygens_on_Si": 0.57, "share_of_its_oxygens_on_Hf": 0.36}}, "Si_O_Si_bridges": 38, "oxygens_on_one_Si": 20, "O_O_bonds": 0}, "structure_from_the_learned_potentials": {"cell_angstrom": [10.5, 10.5, 31.0], "elements": "Si O O Si Si Si Si O O Si Si O Si O O O O O O Si O O Si O O O O Si O Si O Si O O O O O O Si O O O Si O Si O Si Si O Si O Si Si O O Si O O O O O O O Si O Si O O O O O O O O O O Hf O O O O O O Hf Hf O Hf Hf Hf Hf O Hf O O Hf Hf Hf O O O O O O Hf Hf O O O O O O O Hf O O Hf O O O O O Hf O Hf O O O O O O O Hf O Hf O Hf Hf O O O Hf O Hf Hf O O O O Nb Pa O Pa O O O O O O O O O Pa O Pa Pa Pa Nb O O O O O", "tags": "1110011111001010100011011001101010001010101110000111001010011011011101011112112112111111121112112111212211211121221112212111221212211211211122111111111111111111111111111111", "positions_angstrom": [[9.243, 3.194, 12.011], [3.435, 5.212, 10.607], [2.147, 10.026, 10.896], [3.596, 3.694, 6.872], [5.059, 10.08, 8.692], [7.082, 9.629, 13.048], [3.858, 6.016, 14.808], [8.997, 1.731, 12.646], [1.478, 0.212, 18.591], [2.897, 6.277, 11.732], [6.963, 6.134, 8.459], [6.933, 4.547, 8.75], [0.594, 9.587, 10.963], [4.485, 0.013, 5.482], [3.908, 1.977, 13.605], [4.47, 0.942, 7.996], [0.117, 9.491, 12.488], [0.477, 1.61, 8.139], [4.698, 9.013, 7.544], [1.615, 8.083, 7.331], [4.493, 4.559, 15.104], [10.2, 5.795, 9.586], [4.222, 6.594, 6.825], [8.209, 3.698, 10.893], [9.157, 6.843, 11.721], [10.227, 4.294, 7.481], [6.672, 10.283, 8.858], [3.527, 9.318, 11.365], [1.78, 3.854, 13.299], [5.058, 1.201, 6.478], [6.067, 3.46, 13.148], [3.952, 9.093, 6.08], [10.177, 0.036, 10.01], [4.401, 7.62, 5.544], [2.312, 8.982, 6.122], [0.42, 6.954, 7.258], [1.279, 6.13, 11.729], [8.428, 6.353, 7.757], [3.002, 3.894, 9.766], [5.656, 6.439, 7.567], [0.482, 8.112, 10.314], [4.059, 3.789, 8.42], [1.609, 2.728, 12.135], [2.911, 2.753, 11.033], [7.222, 3.259, 9.685], [4.502, 2.638, 6.028], [7.608, 0.792, 7.96], [0.862, 3.185, 7.956], [8.03, 2.126, 8.831], [7.526, 7.101, 11.491], [9.254, 4.277, 13.235], [0.038, 6.69, 10.867], [9.959, 5.845, 7.997], [2.048, 3.235, 6.856], [7.114, 8.631, 11.772], [10.395, 0.1, 8.393], [7.014, 6.814, 9.967], [1.39, 3.783, 9.383], [3.802, 5.15, 6.224], [4.548, 9.857, 10.195], [4.076, 9.821, 12.79], [8.996, 0.065, 7.53], [9.606, 4.731, 15.958], [5.816, 3.722, 14.694], [0.916, 9.347, 8.132], [0.349, 10.037, 17.626], [5.877, 2.609, 10.302], [3.397, 7.717, 11.22], [6.688, 1.162, 6.643], [0.235, 3.136, 11.387], [2.917, 7.122, 7.74], [7.054, 6.298, 12.831], [3.628, 10.389, 21.36], [5.661, 9.707, 16.776], [6.54, 1.286, 20.51], [6.587, 0.229, 25.518], [5.814, 4.435, 19.251], [2.326, 8.604, 14.471], [8.517, 6.006, 23.878], [1.229, 0.765, 21.339], [4.505, 5.711, 17.872], [9.781, 3.965, 23.137], [9.684, 2.463, 18.014], [7.91, 8.012, 19.931], [5.255, 7.519, 17.51], [0.492, 10.089, 16.001], [2.571, 1.512, 20.039], [4.796, 6.86, 20.987], [0.056, 2.31, 22.25], [5.115, 5.806, 24.388], [8.825, 7.362, 21.683], [5.577, 2.336, 22.361], [6.38, 8.412, 21.477], [3.428, 9.397, 24.346], [5.521, 10.09, 20.639], [10.174, 5.907, 22.586], [7.454, 7.584, 23.172], [3.813, 2.459, 21.272], [1.39, 1.314, 12.861], [1.97, 2.888, 18.629], [6.499, 4.807, 25.362], [1.365, 3.332, 20.915], [0.219, 7.506, 23.642], [5.347, 9.848, 24.328], [2.852, 9.07, 18.777], [7.0, 9.584, 19.124], [7.261, 2.672, 23.429], [5.942, 6.18, 22.564], [9.43, 2.373, 20.511], [4.092, 0.433, 18.936], [1.839, 2.469, 23.263], [4.69, 8.402, 19.427], [2.591, 0.54, 23.091], [5.913, 7.876, 24.498], [10.34, 5.408, 20.525], [4.179, 9.43, 14.955], [0.37, 6.075, 14.286], [6.232, 0.261, 22.711], [4.473, 4.092, 23.365], [0.602, 8.105, 20.965], [3.361, 6.537, 24.89], [2.865, 4.12, 22.206], [8.392, 0.858, 15.561], [8.299, 0.897, 19.553], [8.396, 9.263, 23.79], [9.74, 0.797, 23.233], [4.767, 7.24, 15.356], [8.752, 2.393, 25.468], [6.438, 6.504, 19.498], [1.688, 5.632, 22.856], [4.308, 1.283, 23.915], [5.034, 1.288, 17.231], [3.94, 5.1, 20.627], [8.029, 0.921, 24.349], [5.973, 2.454, 15.709], [10.058, 9.287, 22.472], [8.153, 4.048, 24.563], [9.399, 7.75, 15.589], [8.948, 9.869, 20.764], [7.418, 4.121, 18.104], [2.311, 7.664, 23.646], [1.306, 9.596, 23.394], [0.2, 3.689, 19.291], [2.905, 4.412, 17.58], [3.482, 6.115, 13.235], [7.083, 1.368, 17.815], [3.482, 7.685, 22.104], [6.694, 0.555, 12.465], [0.775, 4.09, 14.898], [7.747, 9.481, 16.248], [3.421, 8.531, 17.006], [10.179, 0.535, 13.918], [7.125, 7.568, 16.816], [8.481, 9.488, 13.887], [9.313, 10.23, 18.018], [9.355, 7.324, 18.788], [7.085, 4.638, 15.243], [6.15, 9.282, 14.344], [2.035, 3.479, 16.07], [3.776, 0.596, 15.889], [1.107, 5.278, 18.254], [1.023, 7.668, 15.64], [6.238, 3.726, 20.973], [8.203, 2.923, 16.608], [8.577, 5.961, 14.353], [5.011, 1.817, 12.121], [0.569, 6.948, 19.536], [4.536, 3.13, 18.139], [0.891, 8.465, 17.898], [2.463, 7.226, 19.416], [10.328, 2.476, 14.985], [2.53, 5.948, 15.809]]}, "structure_after_r2SCAN": {"cell_angstrom": [10.5, 10.5, 31.0], "elements": "Si O O Si Si Si Si O O Si Si O Si O O O O O O Si O O Si O O O O Si O Si O Si O O O O O O Si O O O Si O Si O Si Si O Si O Si Si O O Si O O O O O O O Si O Si O O O O O O O O O O Hf O O O O O O Hf Hf O Hf Hf Hf Hf O Hf O O Hf Hf Hf O O O O O O Hf Hf O O O O O O O Hf O O Hf O O O O O Hf O Hf O O O O O O O Hf O Hf O Hf Hf O O O Hf O Hf Hf O O O O Nb Pa O Pa O O O O O O O O O Pa O Pa Pa Pa Nb O O O O O", "tags": "1110011111001010100011011001101010001010101110000111001010011011011101011112112112111111121112112111212211211121221112212111221212211211211122111111111111111111111111111111", "positions_angstrom": [[9.219, 3.156, 11.991], [3.419, 5.194, 10.567], [2.1, 9.984, 10.868], [3.596, 3.694, 6.872], [5.059, 10.08, 8.692], [7.028, 9.564, 13.014], [3.74, 5.873, 14.732], [8.975, 1.677, 12.598], [1.268, -0.006, 18.505], [2.867, 6.25, 11.677], [6.963, 6.134, 8.459], [6.933, 4.547, 8.75], [0.542, 9.561, 10.943], [4.485, 0.013, 5.482], [3.802, 2.046, 13.461], [4.47, 0.942, 7.996], [0.031, 9.456, 12.455], [0.477, 1.61, 8.139], [4.698, 9.013, 7.544], [1.615, 8.083, 7.331], [4.393, 4.43, 14.998], [10.176, 5.766, 9.586], [4.222, 6.594, 6.825], [8.184, 3.69, 10.89], [9.125, 6.813, 11.722], [10.227, 4.294, 7.481], [6.672, 10.283, 8.858], [3.482, 9.287, 11.327], [1.713, 3.815, 13.271], [5.058, 1.201, 6.478], [6.048, 3.322, 13.084], [3.952, 9.093, 6.08], [10.146, 0.034, 10.002], [4.401, 7.62, 5.544], [2.312, 8.982, 6.122], [0.42, 6.954, 7.258], [1.251, 6.128, 11.704], [8.428, 6.353, 7.757], [2.996, 3.869, 9.749], [5.656, 6.439, 7.567], [0.42, 8.094, 10.28], [4.059, 3.789, 8.42], [1.587, 2.677, 12.106], [2.882, 2.72, 10.999], [7.203, 3.254, 9.677], [4.502, 2.638, 6.028], [7.608, 0.792, 7.96], [0.862, 3.185, 7.956], [8.03, 2.126, 8.831], [7.5, 7.057, 11.483], [9.214, 4.237, 13.222], [-0.004, 6.675, 10.857], [9.959, 5.845, 7.997], [2.048, 3.235, 6.856], [7.069, 8.589, 11.731], [10.395, 0.1, 8.393], [6.993, 6.798, 9.962], [1.39, 3.783, 9.383], [3.802, 5.15, 6.224], [4.515, 9.862, 10.184], [4.027, 9.806, 12.745], [8.996, 0.065, 7.53], [9.458, 4.627, 15.879], [5.704, 3.584, 14.616], [0.916, 9.347, 8.132], [0.16, 9.84, 17.539], [5.842, 2.615, 10.268], [3.378, 7.691, 11.176], [6.688, 1.162, 6.643], [0.209, 3.108, 11.361], [2.917, 7.122, 7.74], [7.016, 6.246, 12.814], [3.34, 10.081, 21.165], [5.471, 9.502, 16.646], [6.283, 1.026, 20.359], [6.295, -0.056, 25.375], [5.655, 4.197, 19.13], [2.242, 8.486, 14.324], [8.225, 5.721, 23.735], [0.973, 0.51, 21.208], [4.333, 5.528, 17.723], [9.489, 3.68, 22.994], [9.582, 2.268, 17.775], [7.676, 7.753, 19.812], [5.111, 7.336, 17.404], [0.38, 9.944, 15.924], [2.327, 1.258, 19.914], [4.515, 6.577, 20.844], [-0.233, 2.028, 22.113], [4.822, 5.521, 24.245], [8.557, 7.087, 21.558], [5.278, 2.081, 22.248], [6.12, 8.133, 21.327], [3.135, 9.112, 24.203], [5.265, 9.822, 20.515], [9.882, 5.621, 22.449], [7.161, 7.299, 23.029], [3.541, 2.176, 21.166], [1.301, 1.263, 12.802], [1.788, 2.687, 18.542], [6.207, 4.522, 25.219], [1.084, 3.064, 20.796], [-0.073, 7.222, 23.499], [5.055, 9.563, 24.185], [2.64, 8.837, 18.677], [6.759, 9.305, 18.961], [6.969, 2.387, 23.285], [5.642, 5.9, 22.41], [9.188, 2.087, 20.321], [3.889, 0.213, 18.78], [1.547, 2.184, 23.12], [4.457, 8.152, 19.298], [2.299, 0.256, 22.948], [5.62, 7.591, 24.355], [10.07, 5.153, 20.38], [4.079, 9.289, 14.868], [0.244, 6.02, 14.266], [5.94, -0.024, 22.568], [4.181, 3.808, 23.222], [0.349, 7.825, 20.851], [3.068, 6.252, 24.747], [2.568, 3.842, 22.071], [8.35, 0.749, 15.475], [8.027, 0.621, 19.444], [8.104, 8.978, 23.646], [9.448, 0.512, 23.09], [4.641, 7.098, 15.284], [8.46, 2.108, 25.324], [6.222, 6.257, 19.347], [1.396, 5.347, 22.712], [4.015, 0.998, 23.771], [4.871, 1.094, 17.143], [3.632, 4.825, 20.446], [7.737, 0.636, 24.206], [5.865, 2.313, 15.63], [9.767, 8.998, 22.364], [7.861, 3.763, 24.42], [9.313, 7.672, 15.539], [8.67, 9.592, 20.636], [7.303, 3.784, 18.071], [2.018, 7.379, 23.503], [1.014, 9.311, 23.251], [-0.026, 3.456, 19.166], [2.726, 4.245, 17.584], [3.462, 6.024, 13.151], [6.943, 1.057, 17.618], [3.205, 7.385, 21.963], [6.636, 0.506, 12.486], [0.697, 4.058, 14.847], [7.586, 9.35, 16.169], [3.191, 8.355, 16.875], [10.118, 0.49, 13.893], [6.989, 7.419, 16.675], [8.414, 9.412, 13.863], [9.116, 10.002, 17.897], [9.127, 7.099, 18.661], [6.978, 4.495, 15.188], [6.075, 9.159, 14.28], [1.934, 3.371, 16.012], [3.658, 0.484, 15.724], [0.874, 5.055, 18.145], [0.949, 7.604, 15.545], [5.966, 3.486, 20.858], [8.081, 2.725, 16.467], [8.458, 5.869, 14.392], [4.97, 1.744, 12.051], [0.329, 6.697, 19.4], [4.376, 2.924, 18.031], [0.674, 8.26, 17.779], [2.23, 6.985, 19.265], [10.269, 2.416, 14.895], [2.369, 5.807, 15.66]]}, "run_times": ["melt and quench of 2 cells with the learned potential PET-MAD, 64 runs (172 atoms): 2,257 to 5,533 s each on 4 vCPUs (AMD EPYC, Intel Xeon).", "r²SCAN relaxation, 128 runs (172 atoms): 308 to 2,374 s each on 16 vCPUs (AMD EPYC, Intel Xeon).", "HSE06 single point, 4 runs (172 atoms): 555 to 691 s each on 16 vCPUs (AMD EPYC)."]}